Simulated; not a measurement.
{"formula": "HgHfSe2", "space_group": "R-3m", "property": "band gap", "method": {"name": "HSE06, without phonons or spin–orbit coupling, but for the values that name the coupling", "program": "dft", "known_error": "In our tests on 27 semiconductors to which it gave under 1 eV, HSE06 missed the measured gap by 0.2 eV on average."}, "notes": ["The change that spin–orbit coupling makes to the gap is from HSE06 made self-consistent with it.", "Coordinates of k are in the reciprocal axes of the conventional cell."], "caution": "The crystal's structure or ground state is in some doubt; see the notes after the results.", "values": {"band_gap_eV": 0.79, "gap_type": "direct", "valence_top_at": "zone-boundary point k = (0.5, 0, 0.5)", "conduction_bottom_at": "zone-boundary point k = (0.5, 0, 0.5)", "least_direct_gap_eV": 0.79, "band_gap_with_spin_orbit_eV": 0.79, "least_direct_gap_with_spin_orbit_eV": 0.79}, "structure": {"cell": {"a": 3.715, "c": 26.867}, "sites": [["Hg", "3a", 0, 0, 0], ["Hf", "3b", 0, 0, 0.5], ["Se", "6c", 0, 0, 0.2255]], "relaxed_in": "r²SCAN+rVV10", "starting_structure": "a calculated one from the Alexandria database"}, "ground_state": {"method": "r²SCAN+rVV10", "program": "dft", "energy_above_hull_meV_per_atom": 45, "band_gap_eV": 0.61, "band_gap_with_spin_orbit_eV": 0.58, "magnetic_order": "none"}, "notes_on_the_results": {"notes": ["The remaining notes are on the crystal's structure and ground state.", "The crystal's relaxation began in space group C2/m with 4 atoms in the primitive cell, and ended within 0.03 Å of the higher symmetry of space group R-3m.", "The crystal's strongest bonds, judged by their lengths, formed layers before its relaxation, and now form a three-dimensional network."]}, "run_times": {"this_property": ["HSE06 single point with band energies, 3 runs (4 atoms): from 6 s (50 k-points, bands at 1 k-point) to 29 s (147 k-points, bands at 7 k-points) on 16 vCPUs, summing to 44 s.", "HSE06+SOC single point with band energies (4 atoms, 50 k-points, bands at 1 k-point): 22 s on 16 vCPUs (AMD EPYC).", "Together these used 18 vCPU-minutes."]}}